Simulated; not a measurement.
{"formula": "AgAlS2", "space_group": "I-42d", "property": "relaxed structure and ground state", "method": {"name": "PBE+D3", "program": "dft", "in_general": "The crystal is relaxed with density functional theory in a plane-wave PAW code, using PBE+D3, with spin. That is PBE, a GGA functional, with the D3(BJ) correction for dispersion forces. DFT starts from a learned potential's guess (PET-MAD or PET-OMat) where that lies near the starting structure, and from the starting structure too where the guess goes far. A few collinear magnetic orders are tried wherever a moment survives, and the relaxation keeps the starting symmetry unless such an order lowers it. All this is at 0 K, for perfectly ordered crystals, without zero-point energy, spin–orbit coupling or a Hubbard U."}, "structure": {"cell": {"a": 5.679, "c": 10.33}, "sites": [["Ag", "4a", 0, 0, 0], ["Al", "4b", 0, 0, 0.5], ["S", "8d", 0.2915, 0.25, 0.125]], "relaxed_in": "PBE+D3", "starting_structure": "a measured one from the Crystallography Open Database", "before_relaxation": {"space_group": "I-42d", "cell": {"a": 5.695, "c": 10.26}, "sites": [["Ag", "4a", 0, 0, 0], ["Al", "4b", 0, 0, 0.5], ["S", "8d", 0.3, 0.25, 0.125]]}}, "values": {"volume_Å3_per_atom": 20.82, "density_g_per_cm3": 3.97, "formation_energy_eV_per_atom": -0.759, "band_gap_eV": 1.99, "least_direct_gap_eV": 1.99, "magnetic_order": "none"}, "measured": ["Measured at an unlisted temperature: a = 5.695 Å and c = 10.260 Å (Hahn et al., Zeitschrift für anorganische und allgemeine Chemie, 1953; COD 1509153). The relaxed volume is 0.1% larger. In the measured cell, the relaxed fractional coordinates put every atom within 0.05 Å of its measured place."], "notes_on_the_results": {"notes": ["Relaxed AgAlS₂: space group I-42d, 8 atoms in the primitive cell, 20.82 Å³ per atom, 3.97 g/cm³", "Neighbours: Ag has 4 S at 2.53 Å [AgS₄ tetrahedron, angles 105 to 119°]. Al has 4 S at 2.26 Å [AlS₄ tetrahedron]. S has 2 Al at 2.26 Å (117° apart) and 2 Ag at 2.53 Å. The shortest Ag–Ag distance is 3.84 Å, Ag–Al 3.84 Å and Al–Al 3.84 Å.", "Formation energy: −0.759 eV per atom, from fcc Ag (space group Fm-3m), fcc Al (space group Fm-3m) and orthorhombic S₈ (space group Fddd).", "Magnetism: no moments survive from a start with parallel spins.", "Band gap (PBE+D3): 1.99 eV, direct, at Γ."]}, "run_times": {"this_calculation": ["PBE+D3 single point, 2 runs (8 atoms): 6 s (75 k-points, spin-polarised) and 7 s (245 k-points) on 4 vCPUs (Intel Xeon).", "PBE+D3 relaxation (8 atoms, 75 k-points, 5 steps): 6 s on 4 vCPUs (Intel Xeon).", "PBE+D3 single point with band energies, 2 runs (8 atoms, 75 k-points): 5 s (bands at 10 k-points) and 9 s (bands at 50 k-points) on 4 vCPUs (Intel Xeon).", "s-dftd3, D3 dispersion energies at several volumes (8 atoms): 1 s on 4 vCPUs (AMD EPYC).", "Together these used 2.3 vCPU-minutes."]}}